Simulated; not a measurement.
{"fragment": "SiCl3", "formula": "SiCl3", "face": "Ir(111)", "about": "Part of a network of reactions for the thermal atomic layer deposition of Ir on itself. The slab was cut from the crystal at rev-vdW-DF2's lattice (a = 3.859 Å), and is 11.1 Å thick, with its lowest 67% of atoms held. In rev-vdW-DF2's tests of this slab with Cl, CO and an adatom, a finer k-mesh than the energies' moved an energy of adsorption by up to 0.02 eV (1.0%), a wider cell (where the site was the same) by 0.05 eV (2.3%), and more held layers by 0.06 eV (2.9%), where the percentages are of those energies' mean size.", "method": "Plane-wave PAW DFT. rev-vdW-DF2 made the structures and vibrations, from starts that learned potentials proposed, and r²SCAN+rVV10, optB88-vdW and RPBE are single points on those structures. optB88-vdW is close kin to rev-vdW-DF2, so their agreement shows little, and RPBE has no dispersion, so it binds large fragments too weakly. A star marks what is adsorbed. Each fragment is alone in its cell on a clean face, where a film that grows is crowded and rough. Energies are electronic, with no zero-point energy unless they say so. The slab is Ir96, with its lowest 64 atoms held, in a cell of 1.03 nm² by 27.5 Å, with a dipole correction. Its k-mesh is 2×2 shifted for structures and 3×3 shifted for energies, which are extrapolated from a Gaussian smearing of 0.2 eV. Each energy had a search for lower electronic states. rev-vdW-DF2's also tested for a magnet, and the other methods have spin only where it found one. Free molecules and solids were relaxed in rev-vdW-DF2 too, in cells and meshes of their own, and each method has one cutoff for them and the slab. Atoms count as bonded within 1.22 times the sum of their covalent radii plus 0.1 Å, and hollows of different stacking aren't told apart. Wavenumbers are with the slab held still, so by the reduced mass the stretch of a bond to one of its atoms is too low, by up to about half where that atom is much the lighter.", "search": "The learned potential PET-MAD relaxed 112 starts, which were made by docking it at random sites. It then tried 64 changes to the lowest. Another learned potential relaxed 144 more starts. DFT relaxed 5 of the proposed structures.", "known_errors": ["Against 9 binding energies of H, O and small molecules on Ru, Rh and Ir, derived from measurements, the mean absolute error was 0.33 eV (29% of the mean size) in rev-vdW-DF2, 0.49 (43%) in r²SCAN+rVV10, 0.33 (29%) in optB88-vdW and 0.29 (25%) in RPBE. In rev-vdW-DF2, all of them were too strong. RPBE's error is mostly that of NH₃ and two alkanes, which it binds too weakly or not at all. In rev-vdW-DF2, 7 differences between them of over 0.2 eV (0.61 on average) were 25% off, and 100% had the right sign. So rev-vdW-DF2 missed our pass mark (0.2 eV and 25%, with differences under 50% off and 85% right in sign). Trends between faces are barely tested. No measured case had a halogen, a precursor or a large ligand, or was on Mo or a compound.", "A random 75 early fragments were searched again, about three times as hard and from another seed. In rev-vdW-DF2 that found a state over 0.1 eV lower (3% of a mean formation energy) in 6 of them, by at most 0.8 eV. The larger ones among them had had about 50 to 65 starts on PET-MAD, where later ones have 112."], "first_starts_that_became_something_else_on_PET-MAD": {"SiCl2* + Cl*": 23, "SiCl* + 2 Cl*": 2, "3 Cl* + Si*": 1}, "formation_energy_eV": {"reaction": "3 HCl(g) + SiH4(g) → SiCl3* + 3.5 H2(g)", "rev-vdW-DF2": -4.2, "r²SCAN+rVV10": -4.62, "optB88-vdW": -4.28, "RPBE": -2.86, "range": "1.76 eV, 44% of their mean size (0.42 eV without RPBE)", "signs": "agree"}, "in_rev-vdW-DF2": {"bonded": "Si to 1 Ir; Cl to 1 Ir", "bonds_to_the_slab_Å": {"Si2–Ir(s)": [2.29], "Cl4–Ir(s)": [2.5]}, "own_bonds_Å": {"Cl1–Si2": 2.07, "Si2–Cl3": 2.07, "Si2–Cl4": 2.21}, "bader_charge_e": 0.34, "bader_charges_e": {"Cl1": -0.72, "Si2": 2.35, "Cl3": -0.72, "Cl4": -0.57}, "work_function_eV": {"clean": 5.75, "with_it": 5.73}, "d_band_centre_of_the_bonded_atoms_when_clean_eV": -2.13, "largest_move_of_a_slab_atom_Å": 0.1, "wavenumbers_cm-1": "21 49 52 98 117 161 170 188 275 368 522 523", "poses_and_their_eV_above_it_on_the_structures_mesh": [["Si to 1 Ir; Cl to 1 Ir", 0.0], ["Cl to 1 Ir; Si to 1 Ir", 0.0], ["Cl to 1 Ir (×2); Si to 1 Ir", 0.01], ["Cl to 1 Ir (×2); Si to 1 Ir", 0.02]], "structure_Å": "Cl1 0.00 0.00 3.49; Si2 0.54 1.65 2.36; Cl3 0.00 3.30 3.48; Cl4 2.74 1.65 2.56; Ir(s) 0.16 1.65 0.10; Ir(s) 2.93 1.65 0.07"}, "run_times": ["a search for a fragment's poses with the learned potential PET-MAD (100 atoms): 752 s on 16 vCPUs (Intel Xeon).", "relaxations with a learned potential, and not DFT (100 atoms): 13 s on one shared H100.", "rev-vdW-DF2 relaxation of a slab, 6 runs (96 to 100 atoms): 58 to 477 s each on 16 vCPUs (AMD EPYC, Intel Xeon).", "rev-vdW-DF2 single point on a slab, with a search for lower electronic states, 4 runs (96 to 100 atoms): 30 to 457 s each on 16 vCPUs (AMD EPYC).", "r²SCAN+rVV10 single point on a slab, with a search for lower electronic states, 2 runs (96 to 100 atoms): 206 to 511 s each on 16 vCPUs (AMD EPYC, Intel Xeon).", "optB88-vdW single point on a slab, with a search for lower electronic states, 2 runs (96 to 100 atoms): 52 to 138 s each on 16 vCPUs (AMD EPYC, Intel Xeon).", "RPBE single point on a slab, with a search for lower electronic states, 2 runs (96 to 100 atoms): 39 to 62 s each on 16 vCPUs (AMD EPYC).", "rev-vdW-DF2 force constants of an adsorbate by finite differences in the DFT code (100 atoms): 2,414 s on 16 vCPUs (Intel Xeon)."]}